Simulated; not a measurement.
{"formula": "LuSCl", "space_group": "Pmmn", "property": "Bader charges", "method": {"name": "r²SCAN+rVV10, with Bader's analysis of the density", "program": "our DFT code", "known_error": "In our tests on over 100 crystals, our DFT code's and VASP's mean charges of an element differed by 0.01 e in the median, and by about 0.3 e at most, in perchlorates, where our DFT code's match a calculation with all the electrons."}, "notes": ["A Bader charge is not an oxidation state: in a salt it's usually smaller, and in an alloy it also counts how the atoms share the space.", "Our own script averages the atoms' charges, and gives any maximum of the density on a bond between two like atoms of a non-metal or metalloid to those atoms.", "The remaining notes are on the crystal's structure and ground state.", "The gap in r²SCAN+rVV10 is typically 20 to 30% too narrow, by our tests."], "caution": "The crystal's structure or ground state is in some doubt; see the notes after the results.", "structure": {"origin_choice": 2, "cell": {"a": 3.858, "b": 5.252, "c": 7.427}, "sites": [["Lu", "2a", 0.25, 0.25, 0.1488], ["S", "2b", 0.25, 0.75, 0.1018], ["Cl", "2b", 0.25, 0.75, 0.6171]], "relaxed_in": "r²SCAN+rVV10", "starting_structure": "a calculated one, made by putting other elements into a structure from the Materials Project or the Crystallography Open Database and relaxing it with the learned potential PET-OMat"}, "values": {"mean_charges_e": {"Lu": 2.05, "S": -1.32, "Cl": -0.73}, "mean_basin_volumes_Å3": {"Lu": 13.6, "S": 29.6, "Cl": 31.9}}, "ground_state": {"method": "r²SCAN+rVV10", "program": "our DFT code", "energy_above_hull_meV_per_atom": 0, "magnetic_order": "none"}, "notes_on_the_results": {"notes": ["The remaining notes are on the crystal's structure and ground state.", "Learned potentials relaxed some other structures of this formula and put them higher, and DFT didn't calculate them, so one may still be lower."]}, "run_times": {"this_property": ["Our DFT code, r²SCAN+rVV10 single point with Bader charges (6 atoms, 240 k-points): 13 s on 4 vCPUs (AMD EPYC)."]}}